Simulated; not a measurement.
{"formula": "GaPoBr", "space_group": "P2_1/c", "property": "self-trapping of a carrier as a small polaron", "of": {"carrier": "electron"}, "method": {"name": "r²SCAN+rVV10 supercell at one k-point, searched from several distortions in PBEsol, with the carrier's self-interaction avoided by taking its energy from an orbital of the distorted, neutral cell and its forces from a run with a twentieth of it, and corrected for the cell's size", "program": "VASP 6.6.1, with our DFT code for the permittivities, and pydefect 0.10.1 for the correction", "known_error": "In 34 cases in oxides and halides, of which only three were free holes, it agreed with measurement on whether a carrier traps itself."}, "notes": ["A starting distortion around a single atom was calculated for Ga, and for no other element.", "The values leave out spin–orbit coupling.", "The remaining notes are on the crystal's structure and ground state.", "Nearly all the compounds of Po from which the hull is built are copies of like elements' compounds, so a missing competing phase is likelier than usual.", "Without spin–orbit coupling, the gap in r²SCAN+rVV10 of a compound of Pb, Bi or Po can be far wider than the real one, as it is in PbTe and Bi₂Te₃.", "With spin–orbit coupling a gap in r²SCAN+rVV10 is usually too narrow, so it needn't be nearer the real one than the gap without."], "caution": "The crystal's structure or ground state is in some doubt; see the notes after the results.", "values": {"trapping_energy_eV": 0.0}, "structure": {"cell": {"a": 7.424, "b": 7.317, "c": 8.154, "beta": 117.71}, "sites": [["Ga", "4e", 0.0341, 0.1999, 0.3983], ["Po", "4e", 0.2063, 0.6379, 0.9322], ["Br", "4e", 0.3195, 0.1153, 0.0833]], "relaxed_in": "r²SCAN+rVV10", "starting_structure": "a guess, made by putting other elements into another crystal's structure, with its cell estimated from like compounds, by learned potentials and a fit to DFT's volumes"}, "ground_state": {"method": "r²SCAN+rVV10", "program": "our DFT code", "energy_above_hull_meV_per_atom": 20, "magnetic_order": "none"}, "notes_on_the_results": {"notes": ["The supercell has 48 atoms, and its images lie 11.0 Å apart. In that cell, at one mean-value k-point, away from Γ, VASP relaxed two starting distortions with PBEsol, in which none bound the electron, and then the likeliest of them with r²SCAN+rVV10. In r²SCAN+rVV10, at that k-point, the undistorted cell's lowest empty orbital is 47% on Po, 42% on Ga and 11% on Br, counting only what lies within spheres about the atoms, which would miss much of it if it is s-like.", "No self-trapped electron was found. Held on and around one Ga (one with 1 Br and 3 Po neighbours), it costs 0.07 eV more than a free electron at the conduction-band bottom, and is on the verge of spreading out. So the trapping energy is given as 0, though that cost is within this method's error. A large polaron, wider than the cell, isn't ruled out.", "The remaining notes are on the crystal's structure and ground state.", "The crystal lies 20 meV per atom above another structure of this formula, one built by analogy with a form of GaTeCl, in space group Pnnm."]}, "run_times": {"this_property": ["Our DFT code, r²SCAN single point (12 atoms, 30 k-points): 18 s on 4 vCPUs (Intel Xeon).", "Our DFT code, r²SCAN single point (12 atoms, 5×5×5 k-mesh): 14 s on 16 vCPUs (Intel Xeon).", "Our DFT code, r²SCAN single point with band energies (12 atoms, 30 k-points, bands at 85 k-points): 25 s on 16 vCPUs (Intel Xeon).", "Our DFT code, r²SCAN single point with band energies, 2 runs (12 atoms, 30 k-points): 23 s (bands at 10 k-points) and 34 s (bands at 24 k-points) on 4 vCPUs (Intel Xeon).", "Our DFT code, r²SCAN DFPT Γ-point phonons, permittivity and Born charges with their ground state (12 atoms, 36 k-points, 360-point k-mesh for the field's response in a reduced basis): 26 min on 16 vCPUs (Intel Xeon).", "pydefect, finite-size charge corrections: 7 s on 4 vCPUs (Intel Xeon)."]}}